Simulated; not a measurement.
{"formula": "NaCd2F5", "space_group": "Cmcm", "property": "orbital make-up of the electronic states", "method": {"name": "r²SCAN, with Löwdin's projections of the states", "program": "our DFT code", "known_error": "In our tests on 61 crystals, our DFT code and VASP agreed within 0.05 eV on a centre and 1 point on a share nine times in ten, but another choice of orbitals often changes a share by 10 to 60% of itself, and typically moves a centre by 0.1 eV, or by 0.3 for an early metal's d and 0.7 for a metal's p."}, "notes": ["Our DFT code projects the states on free atoms' orbitals, made orthogonal by Löwdin's method, and our own script averages over energy, so counts and shares are approximate.", "A shell's centre is the mean energy of the middle 80% of its filled states, over all its element's atoms, and its marks are the means around their 10% and 90% points. Its count includes its share of the bonds, so a formally empty shell has one too.", "What a shell has below the lowest energy that is counted, as in the 2s bands of N, O and F, is left out, so its count can be short.", "In our tests against measurement (in arXiv:1505.05245 and arXiv:2007.11150), r²SCAN put the d states of Zn and Cd 1.6 to 3.2 eV too high.", "Energies are from the valence-band top, and states are counted down to −12 eV, or −17 for Cd 4d. A shell may have gaps between its marks, so its centre is a mean and needn't be a level. Weight in a distant band can pull a mark far out, and the centre too.", "The shares of the highest filled and the lowest empty state are means over any states that are degenerate with them. Those within 0.3 eV can differ, since a flatter band nearby can outweigh that state.", "The remaining notes are on the crystal's structure and ground state.", "The gap of a halide in r²SCAN is typically 25 to 35% too narrow, by our tests."], "caution": "Some of these results are doubtful; see the notes after them.", "structure": {"cell": {"a": 4.26, "b": 11.258, "c": 11.087}, "sites": [["Na", "4c", 0, 0.1906, 0.25], ["Cd", "8f", 0, 0.1376, 0.5664], ["F", "4c", 0, 0.7808, 0.25], ["F", "8f", 0, 0.05, 0.1124], ["F", "8f", 0, 0.3008, 0.0659]], "relaxed_in": "r²SCAN", "starting_structure": "a calculated one from the Alexandria database"}, "values": {"filled_shells": {"Cd 4d": {"electrons_per_atom": 10.0, "centre_eV": -4.9, "lower_mark_eV": -5.6, "upper_mark_eV": -2.5}, "F 2p": {"electrons_per_atom": 5.8, "centre_eV": -1.68, "lower_mark_eV": -4.0, "upper_mark_eV": -0.5}}, "shares_within_0.3_eV_of_the_valence_band_top_percent": {"F 2p": 80, "Cd 4d": 19, "the rest": 1}, "shares_within_0.3_eV_of_the_conduction_band_bottom_percent": {"F 2p": 5, "the rest": 94}, "shares_of_the_highest_filled_state_percent": {"F 2p": 78, "Cd 4d": 21, "the rest": 1}, "shares_of_the_lowest_empty_state_percent": {"F 2p": 4, "the rest": 96}}, "ground_state": {"method": "r²SCAN", "program": "our DFT code", "energy_above_hull_meV_per_atom": 56, "magnetic_order": "none"}, "notes_on_the_results": {"notes": ["The rest of the states lies in shells that aren't named, such as most elements' outer s, or in no orbital, as between the atoms. At the conduction-band bottom it is so large that the named shells are a poor description. Most metals' empty p shells aren't projected on, so their neighbours' counts and shares take in part of that weight."]}, "run_times": {"this_property": ["Our DFT code, r²SCAN single point with density of states (16 atoms, 147 k-points, 980-point k-mesh for the density of states): 58 s on 16 vCPUs (Intel Xeon)."]}}